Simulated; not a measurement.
{"formula": "ZrTiPt6", "space_group": "P6_3/mmc", "property": "relaxed structure and formation energy", "method": {"name": "r²SCAN", "program": "our DFT code", "known_error": "On alloys and other crystals with few anions or none in our tests, it missed measured formation enthalpies by 0.05 eV per atom and volumes by 1.5% on average. Its competing phases and elements may have used any of our builds. Put on one zero, their energies agreed within 0.13 meV per atom in nine of ten, but about one magnetic run in fifty ended in another state."}, "notes": ["A learned potential took the relaxation's first steps, and DFT finished it. No distortion of lower symmetry was looked for, except any that an order of spins or orbitals brings, so the crystal may be unstable against one.", "The values with spin–orbit coupling rest on a further run, with no atom moved. All the others leave it out. In our tests on six compounds, our DFT code and VASP differed by 0.01 eV per atom on average in the coupling's effect on the formation energy.", "The hull is built from a list of measured and predicted phases of these elements, in the same method. Most of those were relaxed by a learned potential and then loosely by DFT, which in a few left the potential's cell as it was.", "In our tests the cohesive energies of 22 transition metals missed by 0.4 eV per atom on average, and a compound carries its elements' errors in proportion.", "The states at the Fermi level are averaged over about 0.1 eV.", "A label such as Pt1 counts that element's sites, in the structure's order.", "The formation energy is relative to ω-Zr (lower in r²SCAN than its usual form), ω-Ti (lower in r²SCAN than its usual form) and fcc Pt.", "Our list of phases has no other structure of this formula, so none was compared."], "structure": {"cell": {"a": 5.621, "c": 9.184}, "sites": [["Zr", "2a", 0, 0, 0], ["Ti", "2c", "1/3", "2/3", 0.25], ["Pt", "6g", 0.5, 0, 0], ["Pt", "6h", 0.8298, 0.6596, 0.25]], "relaxed_in": "r²SCAN", "before_relaxation": {"source": "a calculated one, made by putting other elements into a structure from the Materials Project or the Crystallography Open Database and relaxing it with the learned potential PET-OMat", "space_group": "P6_3/mmc", "cell": {"a": 5.652, "c": 9.246}, "sites": [["Zr", "2a", 0, 0, 0], ["Ti", "2c", "1/3", "2/3", 0.25], ["Pt", "6g", 0.5, 0, 0], ["Pt", "6h", 0.8301, 0.6602, 0.25]]}}, "values": {"formation_energy_eV_per_atom": -1.003, "energy_above_hull_meV_per_atom": 17, "cohesive_energy_eV_per_atom": 6.56, "band_gap_eV": 0.0, "states_at_fermi_level_per_eV_per_atom": 0.13, "unenhanced_sommerfeld_coefficient_mJ_per_K2_per_mol_of_atoms": 0.32, "density_g_per_cm3": 17.31, "volume_Å3_per_atom": 15.71, "magnetic_order": "none", "formation_energy_with_spin_orbit_eV_per_atom": -0.975, "band_gap_with_spin_orbit_eV": 0.0, "states_at_fermi_level_with_spin_orbit_per_eV_per_atom": 0.12, "dimensions_of_bonding": 3, "is_polar": false, "nearest_neighbours_Å": {"Pt–Pt": 2.75, "Ti–Pt": 2.81, "Zr–Pt": 2.81}, "neighbours": {"Zr": "12 Pt (6 at 2.81 and 6 at 2.83 Å) [cuboctahedron]", "Ti": "12 Pt at 2.81 Å [anticuboctahedron]", "Pt1": "8 Pt (4 at 2.80 and 4 at 2.81 Å), 2 Zr at 2.81 Å and 2 Ti at 2.81 Å [cuboctahedron]", "Pt2": "8 Pt (2 at 2.75, 4 at 2.80 and 2 at 2.87 Å), 2 Ti at 2.81 Å and 2 Zr at 2.83 Å [anticuboctahedron]"}, "shortest_distances_of_other_pairs_Å": {"Zr–Ti": 3.98}, "lowest_mixture_of_other_formulas": [{"formula": "ZrPt3", "space_group": "P6_3/mmc", "share_of_atoms": 0.5, "formation_energy_eV_per_atom": -1.119, "structure_is_from": "the Materials Project"}, {"formula": "TiPt3", "space_group": "P-3m1", "share_of_atoms": 0.5, "formation_energy_eV_per_atom": -0.921, "structure_is_from": "the Materials Project"}], "energy_above_that_mixture_meV_per_atom": 17}, "notes_on_the_results": {"notes": ["No lower state came from starting with parallel or opposed spins.", "It has no gap, as the valence and conduction bands overlap, by at least 0.51 eV.", "With spin–orbit coupling it has no gap, as the valence and conduction bands overlap by at least 0.33 eV. Without it there is none, as they overlap by at least 0.51 eV. The two overlaps come from different k-points, so a change in them needn't all be the coupling's."]}, "run_times": {"relaxation_and_ground_state": ["The learned potential PET-MAD, first guess at the structure, which DFT may not use (16 atoms): 15 s on 4 vCPUs (AMD EPYC).", "Our DFT code, r²SCAN single point, 9 runs: from 9 s (16 atoms, 48 k-points, spin-polarised) to 61 s (32 atoms, 98 k-points, spin-polarised, light settings) on 4 vCPUs, summing to 4.2 min.", "Our DFT code, r²SCAN single point (32 atoms, 96 k-points, spin-polarised, light settings): 24 s on 16 vCPUs (AMD EPYC).", "Our DFT code, r²SCAN single point (32 atoms, 96 k-points, spin-polarised, light settings): 4 s on one H100 GPU.", "Our DFT code, r²SCAN relaxation (16 atoms, 196 k-points, 4 steps): 30 s on 4 vCPUs (Intel Xeon Platinum 8488C).", "Our DFT code, r²SCAN single point with band energies, 2 runs (16 atoms, 245 k-points): 9 s (bands at 6 k-points) and 34 s (bands at 90 k-points) on 4 vCPUs.", "Our DFT code, r²SCAN single point with band energies (16 atoms, 245 k-points, bands at 239 k-points): 3 s on one H100 GPU.", "Our DFT code, r²SCAN single point with band energies (16 atoms, 245 k-points, bands at 19 k-points): 5 s on 16 vCPUs (AMD EPYC).", "Our DFT code, r²SCAN single point with density of states (16 atoms, 100 k-points, 800-point k-mesh for the density of states): 53 s on 4 vCPUs (Intel Xeon Platinum 8375C).", "Our DFT code, r²SCAN+SOC single point with density of states (16 atoms, 100 k-points, 800-point k-mesh for the density of states): 71 s on 4 vCPUs (Intel Xeon 6975P-C).", "Our DFT code, r²SCAN+SOC single point with band energies (16 atoms, 100 k-points, bands at 10 k-points): 40 s on 4 vCPUs (Intel Xeon 6975P-C).", "Together these used 41 vCPU-minutes and 7 s of an H100."]}}